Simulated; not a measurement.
{"formula": "C5H8N4O", "space_group": "P2_1/c", "property": "band gap", "method": {"name": "HSE06, without phonons or spin–orbit coupling, but for the values that name the coupling", "program": "dft", "known_error": "In our tests on crystals of molecules or rare-gas atoms, HSE06's gap was 2 to 4.6 eV narrower than our G₀W₀'s and 3.8 narrower than one measured band gap, though 0.3 above one edge of absorption."}, "notes": ["HSE06's band edges were sought on its k-mesh, at points where the ground state's bands lie at or near their edges, and where its own levels pointed to a narrower gap. So a place that symmetry doesn't fix is usually taken from those bands, and is only rough.", "Coordinates of k are in the reciprocal axes of the conventional cell."], "structure": {"cell": {"a": 5.833, "b": 12.454, "c": 9.876, "beta": 112.5}, "sites": [["C", "4e", 0.01, 0.0267, 0.2132], ["C", "4e", 0.2195, 0.7363, 0.6103], ["C", "4e", 0.4349, 0.6679, 0.6381], ["C", "4e", 0.4639, 0.1178, 0.7258], ["C", "4e", 0.4669, 0.1477, 0.968], ["H", "4e", 0.0296, 0.167, 0.5381], ["H", "4e", 0.1277, 0.5308, 0.2377], ["H", "4e", 0.0755, 0.5491, 0.4018], ["H", "4e", 0.0855, 0.5539, 0.7229], ["H", "4e", 0.1254, 0.175, 0.3025], ["H", "4e", 0.1931, 0.7172, 0.9024], ["H", "4e", 0.3129, 0.1188, 0.2255], ["H", "4e", 0.3216, 0.0777, 0.3912], ["O", "4e", 0.1212, 0.7423, 0.7029], ["N", "4e", 0.1315, 0.7075, 0.9851], ["N", "4e", 0.2104, 0.1047, 0.289], ["N", "4e", 0.3815, 0.077, 0.6107], ["N", "4e", 0.3934, 0.1324, 0.0604]], "relaxed_in": "r²SCAN+rVV10", "starting_structure": "a measured one from the Crystallography Open Database"}, "values": {"band_gap_eV": 5.13, "gap_type": "indirect, but nearly direct", "valence_top_at": "near k = (0.02, 0, −0.27)", "conduction_bottom_at": "zone-boundary point k = (0.5, 0, 0)", "least_direct_gap_eV": 5.16, "least_direct_gap_at": "Γ", "band_gap_with_spin_orbit_eV": 5.13}, "ground_state": {"method": "r²SCAN+rVV10", "program": "dft", "energy_above_hull_meV_per_atom": 177, "band_gap_eV": 4.16, "magnetic_order": "none"}, "notes_on_the_results": {"notes": ["Spin–orbit coupling doesn't change the gap in r²SCAN on this structure, and so is taken not to change HSE06's."]}, "run_times": {"this_property": ["HSE06 single point with band energies (72 atoms, 8 k-points, bands at 5 k-points): 25 s on 32 vCPUs (Intel Xeon).", "r²SCAN single point, 2 runs (72 atoms): 13 s (20 k-points) and 24 s (60 k-points) on 16 vCPUs (Intel Xeon).", "r²SCAN single point with band energies, 2 runs (72 atoms, 20 k-points): 25 s (bands at 33 k-points) and 48 s (bands at 65 k-points) on 16 vCPUs (Intel Xeon).", "r²SCAN+SOC single point with band energies (72 atoms, 20 k-points, with a search for the band edges over many further k-points): 64 s on 16 vCPUs (Intel Xeon).", "Together these used 60 vCPU-minutes.", "Of these, the runs added for a study of the band edges with spin–orbit coupling (methods run: r²SCAN, r²SCAN+SOC) used 46 vCPU-minutes.", "A calculation may also rest on runs that weren't added for it."]}}